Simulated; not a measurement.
{"formula": "Cs2NaCeF6", "space_group": "Fm-3m", "property": "electric field gradients and quadrupole couplings", "method": {"name": "r²SCAN+U (U = 1 eV on Ce)", "program": "dft", "known_error": "In our tests on 74 crystals, none a known magnet or with a U, 83 quadrupole couplings lay typically 10% from the measured ones, but small ones can be far off, and in four salts with nearly degenerate d orbitals Fe's Mössbauer splittings were mostly 1.6 to 3 times too large."}, "notes": ["The gradients are for atoms at rest. Vzz is the tensor's principal value of largest size.", "Spin–orbit coupling is left out, which can move the gradients at and beside Ce. In our tests it moved some heavy elements' by next to nothing, and Bi's in Bi₂Se₃ by over half.", "The gradients are those of the magnetic state, whose order, uneven filling of the orbitals or slight distortion can give a site a gradient or an asymmetry that the structure's symmetry forbids. Where it makes a site's atoms differ, the largest is given.", "The remaining notes are on the crystal's structure and ground state.", "In our tests on UO₂, CeO₂ and CeF₃, the gap in r²SCAN+U was about 1 to 3 eV too narrow (against the measured gaps in Chen and Kaltsoyannis, J. Phys. Chem. C 126, 11426, 2022; Lukens et al., Chemical Science, 2023; and Itoh et al., Journal of Luminescence, 2009).", "r²SCAN+U can choose the wrong magnetic order, or give one to a crystal that really has none."], "caution": "The crystal's structure or ground state is in some doubt; see the notes after the results.", "values": {"sites": {"Cs": {"Vzz_1e21_V_per_m2": 0.0}, "Na": {"Vzz_1e21_V_per_m2": 0.0}, "Ce": {"Vzz_1e21_V_per_m2": 0.0}, "F": {"Vzz_1e21_V_per_m2": 0.13, "asymmetry": 0.0, "Vzz_axis": "along ⟨100⟩ (along its bonds to Ce and Na)"}}}, "structure": {"cell": {"a": 9.205}, "sites": [["Cs", "8c", 0.25, 0.25, 0.25], ["Na", "4a", 0, 0, 0], ["Ce", "4b", 0.5, 0.5, 0.5], ["F", "24e", 0.2507, 0, 0]], "relaxed_in": "r²SCAN+U (U = 1 eV on Ce)", "starting_structure": "a calculated one from the Materials Project"}, "ground_state": {"method": "r²SCAN+U", "program": "dft", "energy_above_hull_meV_per_atom": 3, "magnetic_order": "ferromagnetic", "kind_of_order_is_decided_in_this_method": false}, "notes_on_the_results": {"notes": ["Among the atoms of F, Vzz lies along 3 different directions.", "By Löwdin's projections, F's p orbital along the axis of Vzz holds 1.87 electrons, and the two across it 1.88 each on average. These counts move charge from anions to cations, so they compare only between sites with like neighbours, and to about 0.03 electron. In our tests an imbalance of under 0.2 electron followed the gradient poorly.", "The remaining notes are on the crystal's structure and ground state.", "The magnetic order is undecided, since the lowest states are too close to rank with confidence.", "The electrons with a U may settle in several states, and this is the lowest that a search found in this cell."]}, "run_times": {"this_property": ["r²SCAN+U single point with electric field gradients (10 atoms, 6×6×6 k-mesh, spin-polarised): 31 s on 4 vCPUs (Intel Xeon).", "r²SCAN+U single point (10 atoms, 6×6×6 k-mesh, spin-polarised): 33 s on 4 vCPUs (Intel Xeon).", "Together these used 4.3 vCPU-minutes."]}}